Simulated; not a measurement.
{"formula": "Mn3RhSe6", "space_group": "R3", "property": "plasma frequency and Fermi velocity", "method": {"name": "r²SCAN", "program": "The DFT code and BoltzTraP2 26.3.1", "known_error": "In our tests on 28 metals, its plasma frequencies missed the measured ones by 13% in the median and were mostly too high, most of all in the magnets Fe and FeSn, at 1.7 and 2.6 times the measured."}, "notes": ["BoltzTraP2 interpolated the bands from 4075 irreducible k-points. The sums over the Fermi surface are at 300 K, without spin–orbit coupling. The plasma frequency is Drude's, unscreened. All electrons are taken to have one mean free path λ, which isn't calculated. Correlations that make electrons heavier are left out.", "These are the figures of the magnetic order that is given, and can change much with that order.", "The remaining notes are on the crystal's structure and ground state.", "Without a U, r²SCAN can turn an insulating sulfide or selenide with moments into a metal, as r²SCAN did GaV₄S₈ in our tests, though most such metals had no gap in HSE06 either.", "r²SCAN can give a metal moments that are too large, or that the real one lacks, and can choose the wrong order."], "caution": "The crystal's structure or ground state is in some doubt; see the notes after the results.", "structure": {"cell": {"a": 6.446, "c": 17.123}, "sites": [["Mn", "3a", 0, 0, 0], ["Mn", "3a", 0, 0, 0.191], ["Mn", "3a", 0, 0, 0.4947], ["Rh", "3a", 0, 0, 0.6854], ["Se", "9b", 0.0074, 0.698, 0.5933], ["Se", "9b", 0.0236, 0.3475, 0.7579]], "relaxed_in": "r²SCAN", "starting_structure": "a calculated one from the Alexandria database"}, "values": {"plasma_frequency_eV": 1.54, "rms_fermi_velocity_1e5_m_per_s": 2.65, "resistivity_times_mean_free_path_1e-16_ohm_m2": 60.2, "lowest_plasma_frequency_eV": 1.51, "highest_plasma_frequency_eV": 1.59, "resistivity_times_mean_free_path_along_best_axis_1e-16_ohm_m2": 58.4, "resistivity_times_mean_free_path_along_worst_axis_1e-16_ohm_m2": 61.2, "spin_polarisation_of_current_percent": 100}, "ground_state": {"method": "r²SCAN", "program": "dft", "energy_above_hull_meV_per_atom": 69, "magnetic_order": "ferromagnetic"}, "notes_on_the_results": {"notes": ["The plasma frequency is 1.51 eV in the ab plane and 1.59 along c, with a root mean square of 1.54.", "The resistivity times λ is 61.2 × 10⁻¹⁶ Ω m² in the ab plane and 58.4 along c, with a harmonic mean of 60.2.", "The mean plasma frequency is 1.54 eV for the majority spin and 0.00 eV for the minority spin, which add in squares. In these sums the two spins have 0.27 and 0.00 states per eV and atom. With one relaxation time, the current's spin polarisation is 100%, in favour of the majority spin.", "The remaining notes are on the crystal's structure and ground state.", "The Mn ions lie on a symmetry axis and, by a rough count from the net moment, may have their d level partly filled, and no run started from a Jahn–Teller distortion that alternates from ion to ion. So r²SCAN could have missed a gap that needs such a distortion, or an order of the orbitals or charges."]}, "run_times": {"this_property": ["r²SCAN single point with band energies, 18 runs (10 atoms, 448 k-points, spin-polarised): from 28 s (bands at 60 k-points) to 1.8 min (bands at 464 k-points) on 16 vCPUs (AMD EPYC), summing to 25 min.", "BoltzTraP2, band interpolation and Boltzmann transport, 4 runs (10 atoms, 7 bands): from 4 s (60 irreducible k-points) to 9 s (1,342 irreducible k-points) on 4 vCPUs (AMD EPYC), summing to 22 s.", "BoltzTraP2, band interpolation and Boltzmann transport (10 atoms, 7 bands, 4,075 irreducible k-points): 54 s on 32 vCPUs (Intel Xeon).", "Together these used 7.1 vCPU-hours."]}}